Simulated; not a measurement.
{"formula": "EuCdB5O10", "space_group": "P2_1/c", "property": "lattice thermal conductivity", "of": {"temperature_K": 600}, "method": {"name": "the phonons' Boltzmann equation with three-phonon, four-phonon and isotope scattering but none by spins, and wave-like tunnelling between branches, on forces from r²SCAN", "program": "The DFT code, phono3py 4.13 and FourPhonon 1.3, with our own scripts for the force constants", "known_error": "In our test of r²SCAN near 300 K on 44 crystals that are bonded in three dimensions, it lay typically 13% above single crystals' measured values and 50% above polycrystals', and one in ten was off by a factor of 2. None of those was a metal or a magnet, or held hydrogen."}, "notes": ["The conductivity is a mean over directions, for the perfect lattice as it is at 0 K, whether or not that survives to this temperature.", "The force constants were fitted to the forces in 70 randomly displaced supercells, with Born charges found by perturbation theory with PBEsol+U, on the crystal as relaxed in that, with a U of 8.8 eV on Eu.", "The forces are those of the ferromagnetic state that was calculated, at 0 K. Heat that the spins carry is left out, and so is their scattering of phonons. That scattering would lower the lattice's part, above all where the spins are disordered. In our test at 300 K, MnF₂, MnO and MnTe, and NiO and Fe₂O₃ with a U, came out at 0.7 to 1.4 times their measured conductivities, but Cr₂O₃ at 3.4 times.", "The strongest bonds set the cubic forces' share, which says little of a loosely held atom.", "The carriers' medians are weighted by the heat that each mode carries, and that of the free path needn't be the product of the other two. These medians follow whichever modes still carry the heat, so more scattering can raise them.", "Branches are counted from the lowest at each wavevector.", "The phonons' mesh has 45 wavevectors, and a listed mode's share of the heat is that of all its equivalent wavevectors together. The modes nearest Γ also stand for the longer waves that the mesh misses, so their shares, and those of the lowest frequencies, depend on the mesh.", "Tunnelling between branches is in the conductivity, and is left out of the shares of the heat and of the medians.", "The heat capacity and the diffusivity too are the vibrations' alone.", "Wavevectors q are in the reciprocal axes of the conventional cell.", "The remaining notes are on the crystal's structure and ground state.", "r²SCAN puts Eu's filled 4f levels too high, which narrows the gap of a compound of divalent Eu or closes it, and its volume can be 5% too small. It also binds trivalent Eu too weakly, by about 0.6 eV for each Eu atom beyond its usual error, in our test against measurement.", "Beside the open 4f shell of trivalent Ce, Eu or Yb, the gap in r²SCAN usually opens at the 4f levels, and was 4 to 8 times too narrow in our tests on five oxides.", "r²SCAN can choose the wrong magnetic order, or give one to a crystal that really has none."], "caution": "The crystal's structure or ground state is in some doubt; see the notes after the results.", "structure": {"cell": {"a": 8.64, "b": 7.885, "c": 12.693, "beta": 131.22}, "sites": [["Eu", "4e", 0.0409, 0.1786, 0.2378], ["Cd", "4e", 0.4735, 0.5938, 0.8718], ["B", "4e", 0.0783, 0.6752, 0.5956], ["B", "4e", 0.1446, 0.6066, 0.9903], ["B", "4e", 0.2788, 0.0286, 0.0572], ["B", "4e", 0.3329, 0.5738, 0.2491], ["B", "4e", 0.4683, 0.1767, 0.9051], ["O", "4e", 0.0199, 0.7337, 0.9737], ["O", "4e", 0.1002, 0.1114, 0.9249], ["O", "4e", 0.1237, 0.5623, 0.8783], ["O", "4e", 0.1863, 0.7062, 0.2187], ["O", "4e", 0.2215, 0.535, 0.6376], ["O", "4e", 0.2898, 0.5335, 0.1182], ["O", "4e", 0.3059, 0.0813, 0.7977], ["O", "4e", 0.3329, 0.62, 0.5118], ["O", "4e", 0.4114, 0.1683, 0.4192], ["O", "4e", 0.4574, 0.1384, 0.1467]], "relaxed_in": "r²SCAN", "starting_structure": "a measured one from the Crystallography Open Database"}, "values": {"conductivity_W_per_m_K": 2.0, "conductivity_by_axis_W_per_m_K": {"a": 2.0, "b": 1.9, "c": 1.6}, "principal_conductivities_W_per_m_K": [1.5, 1.9, 2.6], "isotopically_pure_conductivity_W_per_m_K": 2.1, "conductivity_in_100_nm_grains_W_per_m_K": 1.8, "conductivity_by_axis_within_one_100_nm_grain_W_per_m_K": {"a": 1.8, "b": 1.8, "c": 1.4}, "frequency_below_which_heat_is_carried_in_100_nm_grains_cm-1": {"50%": 60, "90%": 608}, "percent_of_heat_by_the_lowest_three_branches_in_100_nm_grains": 57, "lattice_thermal_diffusivity_mm2_per_s": 0.58, "isochoric_heat_capacity_MJ_per_m3_K": 3.53, "heat_carriers": {"median_free_path_nm": 15, "median_speed_km_per_s": 2.8, "median_lifetime_ps": 4.5, "percent_of_heat_capacity_that_carries_half_the_heat": 0.43}, "frequency_below_which_heat_is_carried_cm-1": {"50%": 54, "90%": 553}, "percent_of_heat_by_frequency_cm-1": {"0 to 100": 74, "100 to 200": 8, "200 to 300": 4, "300 to 400": 2, "400 to 500": 1, "500 to 600": 2, "600 to 700": 3, "700 to 800": 2, "over 800": 4}, "percent_of_heat_by_branch": {"1": 35, "2": 22, "3": 6, "4": 2, "5": 5, "6": 1, "7 to 204": 30}, "modes_that_carry_the_most_heat": [{"branch": 1, "at": "q = (0, 0, 1/3)", "equivalent_wavevectors": 2, "frequency_cm-1": 41, "speed_km_per_s": 3.8, "lifetime_ps": 10, "percent_of_heat": 7.0}, {"branch": 1, "at": "q = (1/3, 0, −1/3)", "equivalent_wavevectors": 2, "frequency_cm-1": 44, "speed_km_per_s": 3.8, "lifetime_ps": 8.6, "percent_of_heat": 6.7}, {"branch": 2, "at": "q = (0, 1/5, 0)", "equivalent_wavevectors": 2, "frequency_cm-1": 37, "speed_km_per_s": 4.2, "lifetime_ps": 13, "percent_of_heat": 6.3}, {"branch": 1, "at": "q = (1/3, 1/5, −1/3)", "equivalent_wavevectors": 4, "frequency_cm-1": 48, "speed_km_per_s": 3.0, "lifetime_ps": 8.1, "percent_of_heat": 5.7}, {"branch": 2, "at": "q = (0, 1/5, 1/3)", "equivalent_wavevectors": 4, "frequency_cm-1": 55, "speed_km_per_s": 3.2, "lifetime_ps": 6.7, "percent_of_heat": 4.9}, {"branch": 1, "at": "q = (0, 1/5, 1/3)", "equivalent_wavevectors": 4, "frequency_cm-1": 48, "speed_km_per_s": 2.8, "lifetime_ps": 6.7, "percent_of_heat": 3.8}, {"branch": 2, "at": "q = (0, 0, 1/3)", "equivalent_wavevectors": 2, "frequency_cm-1": 45, "speed_km_per_s": 3.1, "lifetime_ps": 7.4, "percent_of_heat": 3.4}, {"branch": 5, "at": "q = (1/3, 0, −1/3)", "equivalent_wavevectors": 2, "frequency_cm-1": 73, "speed_km_per_s": 4.0, "lifetime_ps": 3.7, "percent_of_heat": 3.1}], "heat_capacity_weighted_anharmonic_linewidth_percent_of_frequency": 2.5, "cubic_forces_at_classical_thermal_displacements_percent_of_harmonic": 16, "four_phonon_percent_of_heat_carrying_phonons_scattering": 9, "tunnelling_percent_of_conductivity": 39}, "ground_state": {"method": "r²SCAN", "program": "dft", "energy_above_hull_meV_per_atom": 0, "magnetic_order": "ferromagnetic", "kind_of_order_is_decided_in_this_method": false}, "notes_on_the_results": {"notes": ["The direction of the lowest principal value lies 7° from c.", "The conductivity would be 7% higher without four-phonon scattering, and unchanged in the relaxation-time approximation.", "Our own correction for the longest sound waves, which phono3py's mesh samples poorly, gives 14% of the conductivity.", "The grains' walls are taken to scatter every phonon. The conductivity in grains includes 0.80 W/(m K) of tunnelling, which was calculated again with the walls' scattering added to the modes' widths. The values by axis within one grain include tunnelling.", "Tunnelling isn't calculated again for the mean values without four-phonon scattering and with one isotope of each element, but is held at 0.79 W/(m K).", "By the fitted force constants, the lowest optical mode at Γ is 54 cm⁻¹, with 84% of its kinetic energy on Eu; and the lowest mode of the waves that double the cell, at q = (0, 1/2, 0), is 53 cm⁻¹, with 34% of its kinetic energy on Cd, 33% on Eu and 26% on O. A mode can be low because its atoms are heavy, so these shares needn't show which atom is held most loosely.", "A separate calculation of its harmonic spectrum, by frozen waves, found no imaginary mode at its own wavevectors.", "The remaining notes are on the crystal's structure and ground state.", "Its Eu has a moment of about 6 μB, which marks it as trivalent, or nearly so. The real trivalent ion has no moment in its ground state, since its orbital moment, which is left out here, cancels its spin. r²SCAN also puts its one empty majority-spin 4f level at or just above the Fermi level, which closes any real gap or makes it far too narrow.", "The magnetic order is undecided, since the lowest states are too close to rank with confidence."]}, "run_times": {"this_property": ["Drawing of randomly displaced supercells: 13 s on 4 vCPUs (AMD EPYC).", "r²SCAN single point, 70 runs (spin-polarised): from 3.2 min (204 atoms, 12 k-points) to 38 min (340 atoms, 12 k-points) on 16 vCPUs, summing to 12 h.", "r²SCAN single point, 4 runs (340 atoms, spin-polarised): from 17 min (16 k-points) to 39 min (18 k-points) on 32 vCPUs (Intel Xeon), summing to 1.8 h.", "PBEsol+U single point, 3 runs (68 atoms, spin-polarised): from 19 s (3×3×3 k-mesh) to 84 s (75 k-points) on 16 vCPUs (AMD EPYC), summing to 2.1 min.", "PBEsol+U search for the lowest filling of the orbitals (68 atoms, 4 k-points, spin-polarised, light settings): 2.7 min on 16 vCPUs (AMD EPYC).", "PBEsol+U relaxation (68 atoms, 3×3×3 k-mesh, spin-polarised, 7 steps): 54 s on 16 vCPUs (AMD EPYC).", "PBEsol+U single point with band energies, 3 runs (68 atoms, 75 k-points, spin-polarised): from 42 s (bands at 8 k-points) to 1.8 min (bands at 69 k-points) on 16 vCPUs (AMD EPYC), summing to 3.5 min.", "PBEsol+U DFPT permittivity and Born charges with their ground state (68 atoms, 24 k-points, 96-point k-mesh for the field's response in a reduced basis, spin-polarised): 16 min on 32 vCPUs (Intel Xeon).", "phono3py and FourPhonon, phonon Boltzmann transport with three-phonon scattering and randomly sampled four-phonon processes, after a fit of force constants to given forces (68 atoms, 45 three-phonon q-points): 80 min on 32 vCPUs (AMD EPYC).", "Together these used 299 vCPU-hours."]}}